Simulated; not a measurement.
{"formula": "Mn2RuSi", "space_group": "Pmm2", "property": "orbital make-up of the electronic states", "method": {"name": "r²SCAN, with Löwdin's projections of the states", "program": "our DFT code", "known_error": "In our tests on 61 crystals, our DFT code and VASP agreed within 0.05 eV on a centre and 1 point on a share nine times in ten, but another choice of orbitals often changes a share by 10 to 60% of itself, and typically moves a centre by 0.1 eV, or by 0.3 for an early metal's d and 0.7 for a metal's p."}, "notes": ["Our DFT code projects the states on free atoms' orbitals, made orthogonal by Löwdin's method, and our own script averages over energy, so counts and shares are approximate.", "A shell's centre is the mean energy of the middle 80% of its filled states, over all its element's atoms, and its marks are the means around their 10% and 90% points. Its count includes its share of the bonds, so a formally empty shell has one too.", "Energies are from the Fermi level, and states are counted down to −12 eV, or −17 for Si 3p. A shell may have gaps between its marks, so its centre is a mean and needn't be a level. Weight in a distant band can pull a mark far out, and the centre too.", "Densities of states are of both spins, and are converged to about 5%, except beside narrow peaks and in dips. Those at the Fermi level are averaged over about 0.1 eV, so beside a steep edge they take in its tail.", "The rest of the states lies in shells that aren't named, such as most elements' outer s, or in no orbital, as between the atoms. Most metals' empty p shells aren't projected on, so their neighbours' counts and shares take in part of that weight.", "The remaining notes are on the crystal's structure and ground state.", "r²SCAN can give a metal moments that are too large, or that the real one lacks, and can choose the wrong order.", "r²SCAN's large moments on Mn made several metals' volumes over 5% too large in our tests."], "caution": "The crystal's structure or ground state is in some doubt; see the notes after the results.", "structure": {"cell": {"a": 3.035, "b": 4.132, "c": 4.076}, "sites": [["Mn", "1a", 0, 0, 0], ["Mn", "1c", 0.5, 0, 0.487], ["Ru", "1b", 0, 0.5, 0.4416], ["Si", "1d", 0.5, 0.5, 0.9376]], "relaxed_in": "r²SCAN", "starting_structure": "a calculated one from the Alexandria database"}, "values": {"filled_shells": {"Mn 3d": {"electrons_per_atom": 5.7, "centre_eV": -2.79, "lower_mark_eV": -4.9, "upper_mark_eV": -1.0}, "Ru 4d": {"electrons_per_atom": 7.6, "centre_eV": -3.11, "lower_mark_eV": -5.6, "upper_mark_eV": -1.1}, "Si 3p": {"electrons_per_atom": 3.0, "centre_eV": -4.63, "lower_mark_eV": -7.0, "upper_mark_eV": -1.6}}, "states_at_the_fermi_level_per_eV_per_atom": 0.53, "mean_states_per_eV_per_atom_in_ranges_from_the_fermi_level": {"−1.5 to 0 eV": 0.69, "−0.3 to 0 eV": 0.45, "0 to 0.3 eV": 0.53, "0 to 1.5 eV": 0.62}, "shares_at_the_fermi_level_percent": {"Mn 3d": 48, "Ru 4d": 26, "Si 3p": 10, "the rest": 16}, "states_at_the_fermi_level_per_eV_per_atom_of_its_element": {"Mn 3d": 0.51, "Ru 4d": 0.55, "Si 3p": 0.22}}, "ground_state": {"method": "r²SCAN", "program": "our DFT code", "energy_above_hull_meV_per_atom": 77, "magnetic_order": "antiferromagnetic"}, "notes_on_the_results": {"notes": ["Within 1.5 eV of the Fermi level the density of states, per eV and atom and averaged over about 0.1 eV, is highest (1.49) at the lower end of that range. Within 1.5 eV of the Fermi level it is lowest (0.41) at +0.30 eV.", "The remaining notes are on the crystal's structure and ground state.", "The crystal's relaxation began in space group Pmmm with 4 atoms in the primitive cell, and didn't keep that symmetry.", "Another structure of this formula, one from the Materials Project in space group F-43m, lies 19 meV per atom below the crystal."]}, "run_times": {"this_property": ["Our DFT code, r²SCAN single point with density of states (8 atoms, 540 k-points, 2,816-point k-mesh for the density of states, spin-polarised): 27 s on 16 vCPUs (AMD EPYC)."]}}